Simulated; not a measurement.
{"formula": "K2BaCeO4", "space_group": "P2/m", "property": "relaxed structure and formation energy", "method": {"name": "r²SCAN", "program": "dft", "known_error": "On oxides and halides in our tests, it missed measured formation enthalpies by 0.07 eV per atom and volumes by 1% on average. Its competing phases and elements may have used any of our builds. Put on one zero, their energies agreed within 0.13 meV per atom in nine of ten, but about one magnetic run in fifty ended in another state."}, "notes": ["A learned potential took the relaxation's first steps, and DFT finished it. No distortion of lower symmetry was looked for, except any that an order of spins or orbitals brings, so the crystal may be unstable against one.", "The hull is built from a list of measured and predicted phases of these elements, in the same method. Most of those were relaxed by a learned potential and then loosely by DFT, which in a few left the potential's cell as it was.", "A label such as K1 counts that element's sites, in the structure's order.", "The formation energy is relative to bcc K, bcc Ba, fcc Ce and O₂ molecules.", "Our list of phases has no other structure of this formula, so none was compared.", "The gap in r²SCAN is typically 20 to 30% too narrow, by our tests."], "structure": {"cell": {"a": 6.608, "b": 3.698, "c": 6.586, "beta": 110.6}, "sites": [["K", "1a", 0, 0, 0], ["K", "1e", 0.5, 0.5, 0], ["Ba", "1f", 0, 0.5, 0.5], ["Ce", "1g", 0.5, 0, 0.5], ["O", "2m", 0.2892, 0, 0.6902], ["O", "2n", 0.2924, 0.5, 0.3033]], "relaxed_in": "r²SCAN", "before_relaxation": {"source": "a calculated one from the Alexandria database", "space_group": "P2/m", "cell": {"a": 6.658, "b": 3.736, "c": 6.688, "beta": 110.6}, "sites": [["K", "1a", 0, 0, 0], ["K", "1e", 0.5, 0.5, 0], ["Ba", "1f", 0, 0.5, 0.5], ["Ce", "1g", 0.5, 0, 0.5], ["O", "2m", 0.2904, 0, 0.6893], ["O", "2n", 0.2935, 0.5, 0.3046]]}}, "values": {"formation_energy_eV_per_atom": -2.643, "energy_above_hull_meV_per_atom": 28, "cohesive_energy_eV_per_atom": 5.03, "band_gap_eV": 2.38, "gap_is_direct": false, "least_direct_gap_eV": 2.42, "density_g_per_cm3": 4.63, "volume_Å3_per_atom": 18.83, "magnetic_order": "none", "dimensions_of_bonding": 3, "is_polar": false, "nearest_neighbours_Å": {"Ce–O": 2.18, "Ba–O": 2.64, "K–O": 2.74}, "neighbours": {"K1": "6 O (4 at 2.90 and 2 at 3.25 Å) [KO₆ octahedron, uneven bonds, angles 79 to 101°]", "K2": "6 O (4 at 2.74 and 2 at 2.79 Å) [KO₆ octahedron, angles 74 to 106°]", "Ba": "6 O (4 at 2.64 and 2 at 2.68 Å)", "Ce": "6 O (2 at 2.18 and 4 at 2.39 Å) [CeO₆ octahedron, angles 79 to 101°]", "O1": "1 Ce at 2.18 Å, 2 Ba at 2.64 Å and 3 K (2 at 2.74 and 1 at 3.25 Å)", "O2": "2 Ce at 2.39 Å (101° apart), 1 Ba at 2.68 Å and 3 K (1 at 2.79 and 2 at 2.90 Å)"}, "shortest_distances_of_other_pairs_Å": {"K–K": 3.7, "Ba–Ba": 3.7, "Ce–Ce": 3.7, "K–Ba": 3.76, "K–Ce": 3.76, "Ba–Ce": 3.79}, "lowest_mixture_of_other_formulas": [{"formula": "K2CeO3", "space_group": "C2/m", "share_of_atoms": 0.75, "formation_energy_eV_per_atom": -2.642, "structure_is_by_analogy": true}, {"formula": "BaO", "space_group": "Fm-3m", "share_of_atoms": 0.25, "formation_energy_eV_per_atom": -2.759, "structure_is_from": "the Materials Project"}], "energy_above_that_mixture_meV_per_atom": 28}, "notes_on_the_results": {"notes": ["Through its 6 O, Ba shares edges with 2 Ba and 4 Ce. Through its 6 O, Ce shares edges with 4 Ba and 2 Ce. That count leaves out K.", "No moments survive from a start with parallel spins.", "The band gap is indirect, from Γ to the zone-boundary point k = (0.5, 0, −0.5). The least direct gap lies at Γ. Here k is in the reciprocal axes of the conventional cell."]}, "run_times": {"relaxation_and_ground_state": ["The learned potential PET-MAD, first guess at the structure, which DFT may not use (8 atoms): 12 s on 4 vCPUs (Intel Xeon).", "r²SCAN single point, 2 runs (8 atoms): 13 s (250 k-points) and 18 s (54 k-points, spin-polarised) on 4 vCPUs (Intel Xeon).", "r²SCAN relaxation (8 atoms, 54 k-points, 5 steps): 16 s on 4 vCPUs (Intel Xeon).", "r²SCAN single point with band energies, 2 runs (8 atoms, 54 k-points): 7 s (bands at 10 k-points) and 15 s (bands at 129 k-points) on 4 vCPUs (Intel Xeon).", "Together these used 5.4 vCPU-minutes."]}}